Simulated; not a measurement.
{"formula": "BaLaAuTeSe2", "space_group": "Cmcm", "property": "point defect", "of": {"defect": "La vacancy"}, "method": {"name": "HSE06 supercell at one k-point, with the atoms held where r²SCAN+rVV10 left them after a search in PBEsol, and corrected for its size", "program": "VASP 6.6.1, with our DFT code for the band gap and the permittivities, and pydefect 0.10.1 for the correction"}, "notes": ["Charges from +1 to −3 were calculated, in a supercell of 48 atoms whose images lie 9.8 Å apart. There, at one mean-value k-point, away from Γ, VASP relaxed 22 defect structures with PBEsol, and then, with r²SCAN+rVV10, the best at each charge that the defect held. A relaxation stops, often at its first step in the second functional, once it is predicted to gain under 4 meV more in the first or 8 meV in the second, and that gain is counted. One that runs out of steps may have up to 50 meV left. The size correction (after Kumagai and Oba) uses a static permittivity of 12.3 to 19.6 by axis.", "The remaining notes are on the crystal's structure and ground state.", "The gap in r²SCAN+rVV10 is typically 20 to 30% too narrow, by our tests."], "caution": "Some of these results are doubtful; see the notes after them.", "structure": {"cell": {"a": 4.371, "b": 14.642, "c": 11.563}, "sites": [["Ba", "4c", 0, 0.2272, 0.25], ["La", "4a", 0, 0, 0], ["Au", "4c", 0, 0.5272, 0.25], ["Te", "4c", 0, 0.9084, 0.25], ["Se", "8f", 0, 0.3656, 0.5664]], "relaxed_in": "r²SCAN+rVV10", "starting_structure": "a calculated one from the Open Quantum Materials Database"}, "values": {"host_band_gap_eV": 1.76, "stable_charges": [1, -3], "further_charges_may_be_stable": true, "transition_levels": [{"charges": "+1/-3", "above_valence_band_eV": 0.39, "below_conduction_band_eV": 1.37}]}, "ground_state": {"method": "r²SCAN+rVV10", "program": "our DFT code", "energy_above_hull_meV_per_atom": 62, "magnetic_order": "none"}, "notes_on_the_results": {"notes": ["VASP then ran HSE06 on three of the defect's structures and on the perfect cell, with the atoms held. Those are the states that were stable in r²SCAN or might become so, and the hybrid hasn't tested any other charge. The valence-band top is the perfect cell's highest level, moved by r²SCAN's step from its k-point to the true top, and the gap of 1.8 eV is HSE06's by our DFT code. These values leave out spin–orbit coupling, which narrows the ground state's gap by 0.08 eV.", "As the Fermi level rises through the gap, the defect's charge goes from +1 to −3. (+1/−3) lies 0.39 eV above the valence-band top and 1.37 eV below the conduction-band bottom. It takes more than one electron at once (negative U), and there the charge 0 lies 0.61 eV higher by a hydrogen-like estimate, −1 lies 0.25 eV higher and −2 lies 0.14 eV higher by a hydrogen-like estimate.", "Counting from the valence-band top, the study from r²SCAN+rVV10's energies, in the same gap, has (+1/−3) at 0.31 eV.", "At a charge of −3, its 4 nearest Se (at first 3.04 Å away) move about 0.3 Å outwards, its 2 nearest Te (at first 3.19 Å away) move about 0.4 Å inwards, and its 4 nearest Au (at first 3.65 Å away) move about 0.1 Å outwards. At a charge of +1, one Te atom nearby moves 2.6 Å, into the empty site, and then has 4 Se at 2.80 to 3.00 Å and 1 Te at 3.60 Å.", "At a charge of −1 or above, the vacancy's holes can bond the anions around it in many ways. So further starting structures brought those anions together, or moved one towards the empty site. The most promising new structures, if any, were also relaxed in r²SCAN+rVV10, and count where it finds them clearly lower. A still lower one isn't ruled out. Much of the conduction-band bottom lies on La, whose 4f levels r²SCAN+rVV10 misplaces, so the defect's levels are less sure than usual.", "No charge more positive than +1 was calculated, though one was stable low in the gap for most such vacancies that we took further, so a level may be missing. At a charge of +1 it has in effect become Te on La's site beside a vacancy of Te. No barrier to that change was calculated, so a plain vacancy may persist, with other levels. Only the nearest neighbours are listed, so longer bonds may be left out."], "on_the_method": {"known_error": "This sort of defect wasn't checked systematically, but donors' levels deeper than 0.1 eV were 0.3 eV from measured ones on average, and anion vacancies' 0.5 eV."}}, "run_times": {"this_property": ["Our DFT code, r²SCAN single point, 2 runs (12 atoms): 12 s (24 k-points) and 22 s (120 k-points) on 4 vCPUs (AMD EPYC).", "Our DFT code, r²SCAN single point with band energies (12 atoms, 24 k-points, bands at 57 k-points): 11 s on 16 vCPUs (AMD EPYC).", "Our DFT code, r²SCAN single point with band energies (12 atoms, 24 k-points, bands at 12 k-points): 21 s on 4 vCPUs (AMD EPYC).", "Our DFT code, HSE06 single point with band energies (12 atoms, 48 k-points, bands at 1 k-point): 3.9 min on 16 vCPUs (AMD EPYC).", "Our DFT code, r²SCAN single point with band energies (12 atoms, 81 k-points, bands at 4 k-points): 19 s on 4 vCPUs (AMD EPYC).", "Our DFT code, r²SCAN DFPT Γ-point phonons, permittivity and Born charges with their ground state (12 atoms, 80 k-points, further k-points of its own for the field's response): 1.8 min on 16 vCPUs (AMD EPYC).", "pydefect, finite-size charge corrections, 26 runs: 2 to 6 s each on 4 vCPUs, summing to 73 s.", "Its runs, timed or not, include those on the perfect crystal, and the semilocal search for the defect's structures."]}}